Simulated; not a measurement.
{"formula": "SrZrZn4", "space_group": "P6/mmm", "property": "optical response and colour of a metal", "method": {"name": "r²SCAN", "program": "dft", "known_error": "In our tests on 21 metals, its reflectance near 633 nm missed the measured one by 4 percentage points in the median, but by 19 to 28 in copper, TiN and AuAl₂, and in an earlier test by 38 in VN."}, "notes": ["The spectrum is that of independent particles, without local fields or spin–orbit coupling. The free electrons' damping isn't calculated, but taken as 0.1 eV. The transitions between bands are smeared by 0.1 eV, and their lifetimes, which would smooth peaks and dips, are left out.", "A reflectance is a flat surface's at normal incidence, and the colour is that of its mirror reflection in daylight. They and ε are means over polarisations. The film is free-standing and has that mean ε, and the sunlight is AM1.5G. The sphere is far smaller than the wavelength, and a value for a range is a mean over photon energy. The dip is the lowest clear local minimum from 390 to 750 nm, and its place is only rough.", "The lowest plasmon is taken as the first energy at which ε₁ rises through zero with an ε₂ under 2, or under 5 if that zero is sharp. The strongest peak of energy loss can lie far higher. Over 8 eV ε₁ often grazes zero, so the plasmon can be many eV wide, and another zero could have counted. Its energy hasn't been tested against measurement."], "structure": {"cell": {"a": 4.385, "c": 7.477}, "sites": [["Sr", "1a", 0, 0, 0], ["Zr", "1b", 0, 0, 0.5], ["Zn", "4h", "1/3", "2/3", 0.3138]], "relaxed_in": "r²SCAN", "starting_structure": "a guess, made by putting other elements into another crystal's structure, and relaxing or resizing it with learned potentials"}, "values": {"unscreened_plasma_energy_of_free_electrons_eV": 3.52, "least_unscreened_plasma_energy_over_polarisations_eV": 2.08, "polarisation_of_plasmon_and_onset": "across c", "lowest_plasmon_eV": 12.12, "interband_onset_eV": null, "reflectance_percent": {"450 nm": 56, "550 nm": 53, "633 nm": 49, "650 nm": 49}, "permittivity_at_633_nm": {"ε1": 5.9, "ε2": 19}, "dip_in_reflectance": {"wavelength_nm": 660, "reflectance_percent": 48}, "interband_ε2": {"0.5 eV": 17, "0.75 eV": 21, "1 eV": 15, "1.25 eV": 16, "1.5 eV": 19, "2 eV": 19, "3 eV": 9.2, "5 eV": 6.1}, "colour_CIELAB": {"L*": 78, "a*": -4, "b*": -3, "C*": 5}, "sunlight_absorbed_by_an_opaque_piece_percent": 47, "daylight_through_a_10_nm_film_percent": 21, "width_of_hyperbolic_range_eV": 0.04, "absorption_of_a_small_sphere_in_water_um2_per_um3": {"400 to 700 nm": 17, "700 to 1350 nm": 5.6}, "mean_interband_ε2_from_800_to_2500_nm": 17}, "ground_state": {"method": "r²SCAN", "program": "dft", "energy_above_hull_meV_per_atom": 0, "magnetic_order": "none"}, "notes_on_the_results": {"notes": ["The free electrons' plasma energy is 3.52 eV (4.1 across c and 2.1 along c). The plasmon is given for light polarised across c, where the crystal conducts best. That polarisation's ε₁ first rises through zero at 1.28 eV, but with an ε₂ of 17 that is too damped to count as a plasmon. The lowest zero that is sharp, or has little loss, is the plasmon at 12.12 eV. By axis, the lowest plasmons are: none under 8 eV (a zero at 1.28 eV is too damped) across c and 4.10 eV (a zero at 0.45 eV is too damped) along c.", "Up to 8 eV, the mean ε₂ of the transitions between bands has local peaks of 23 at 2.3 eV and 7.7 at 5.7 eV. For light polarised across c, the ε₂ of the transitions between bands is already over 1 at 0.3 eV, the lowest energy that is looked at, so no onset is given. A clear window, in which it stays under 1 just above the plasmon, is looked for only where the plasmon lies under 5 eV.", "Between 0.5 and 5 eV, a small sphere of it in water absorbs with its most prominent peak at 4.08 eV, where its cross-section for each volume is 57 μm² per μm³ and ε is −0.23 + 4.0i for the polarisation that absorbs most. By 5 eV that cross-section has risen further, to 70. The sphere's plasmon needs ε₁ near −3.5 and a small ε₂.", "From 4.10 eV to 5.26 eV, ε₁ is negative for one polarisation and positive for another, and that is the widest of several such stretches. But to count as hyperbolic it has to be larger in size than ε₂ in both, and no such range is 0.05 eV wide. Within that stretch it comes nearest at 4.68 eV, where ε is −1.7 + 7.0i across c and 1.6 + 5.9i along c."]}, "run_times": {"this_property": ["r²SCAN single point with independent-particle optics (6 atoms, 600 k-points, 47 empty bands, k·p interpolation between the k-points): 6.2 min on 4 vCPUs (AMD EPYC)."]}}